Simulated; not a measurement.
{"formula": "KGeH3", "space_group": "P2_1/m", "property": "spin–orbit splittings at the band edges", "method": {"name": "r²SCAN with spin–orbit coupling", "program": "dft", "known_error": "In our tests on 11 semiconductors with no atom heavier than tellurium, r²SCAN's split-off energies were typically 5% under the measured ones (in Carrier and Wei, arXiv:cond-mat/0403409), while its gaps are usually too narrow, and its spin splittings have had only one test against measurement (Sakano et al., arXiv:1205.3005)."}, "notes": ["The bands, and so the gap, were made self-consistent with spin–orbit coupling, with no atom moved.", "The crystal has an inversion, which with time reversal keeps every level twofold, so no band's spins are split.", "Coordinates of k are in the reciprocal axes of the conventional cell.", "The remaining notes are on the crystal's structure and ground state.", "The gap in r²SCAN is typically 20 to 30% too narrow, by our tests."], "values": {"r²SCAN_gap_without_the_coupling_eV": 2.65, "r²SCAN_gap_with_the_coupling_eV": 2.65, "valence_top_at": "Γ", "conduction_bottom_at": "zone-boundary point k = (0, 0, 0.5)", "valence_spin_splitting_meV": 0, "valence_spin_splitting_coefficient_α_eV_Å": 0, "conduction_spin_splitting_meV": 0, "conduction_spin_splitting_coefficient_α_eV_Å": 0}, "structure": {"cell": {"a": 4.789, "b": 5.369, "c": 6.956, "beta": 110.13}, "sites": [["K", "2e", 0.1412, 0.25, 0.2529], ["Ge", "2e", 0.3817, 0.25, 0.8195], ["H", "2e", 0.7221, 0.25, 0.8363], ["H", "4f", 0.3018, 0.0346, 0.649]], "relaxed_in": "r²SCAN", "starting_structure": "a calculated one, made by putting other elements into a structure from the Materials Project or the Crystallography Open Database and relaxing it with the learned potential PET-OMat"}, "ground_state": {"method": "r²SCAN", "program": "dft", "energy_above_hull_meV_per_atom": 0, "magnetic_order": "none"}, "notes_on_the_results": {"notes": ["Without the coupling, neither edge is a threefold level that lies clear of the other bands, so no split-off energy is given."]}, "run_times": {"this_property": ["r²SCAN+SOC single point with band energies (10 atoms, 60 k-points, with a search for the band edges over many further k-points): 8 s on 16 vCPUs (Intel Xeon)."]}}